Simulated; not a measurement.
{"formula": "WMo3Se4S4", "space_group": "P3m1", "property": "orbital make-up of the electronic states", "method": {"name": "r²SCAN+rVV10, with Löwdin's projections of the states", "program": "our DFT code", "known_error": "In our tests on 61 crystals, our DFT code and VASP agreed within 0.05 eV on a centre and 1 point on a share nine times in ten, but another choice of orbitals often changes a share by 10 to 60% of itself, and typically moves a centre by 0.1 eV, or by 0.3 for an early metal's d and 0.7 for a metal's p."}, "notes": ["Our DFT code projects the states on free atoms' orbitals, made orthogonal by Löwdin's method, and our own script averages over energy, so counts and shares are approximate.", "A shell's centre is the mean energy of the middle 80% of its filled states, over all its element's atoms, and its marks are the means around their 10% and 90% points. Its count includes its share of the bonds, so a formally empty shell has one too.", "Energies are from the valence-band top, and states are counted down to −17 eV. A shell may have gaps between its marks, so its centre is a mean and needn't be a level. Weight in a distant band can pull a mark far out, and the centre too.", "The shares of the highest filled and the lowest empty state are means over any states that are degenerate with them. Those within 0.3 eV can differ, since a flatter band nearby can outweigh that state.", "The rest of the states lies in shells that aren't named, such as most elements' outer s, or in no orbital, as between the atoms. Most metals' empty p shells aren't projected on, so their neighbours' counts and shares take in part of that weight.", "These states are calculated without spin–orbit coupling, which would split Se 4p and W 5d.", "The remaining notes are on the crystal's structure and ground state.", "With spin–orbit coupling a gap in r²SCAN+rVV10 is usually too narrow, so it needn't be nearer the real one than the gap without."], "caution": "The crystal's structure or ground state is in some doubt; see the notes after the results.", "values": {"filled_shells": {"W 5d": {"electrons_per_atom": 5.0, "centre_eV": -3.0, "lower_mark_eV": null, "upper_mark_eV": -0.7}, "Mo 4d": {"electrons_per_atom": 5.2, "centre_eV": -3.51, "lower_mark_eV": null, "upper_mark_eV": -1.1}, "Se 4p": {"electrons_per_atom": 4.2, "centre_eV": -3.48, "lower_mark_eV": -5.9, "upper_mark_eV": -1.2}, "S 3p": {"electrons_per_atom": 4.3, "centre_eV": -4.09, "lower_mark_eV": -6.3, "upper_mark_eV": -2.0}}, "shares_within_0.3_eV_of_the_valence_band_top_percent": {"W 5d": 45, "Mo 4d": 23, "Se 4p": 21, "S 3p": 6, "the rest": 5}, "shares_within_0.3_eV_of_the_conduction_band_bottom_percent": {"Mo 4d": 81, "S 3p": 13, "the rest": 6}, "shares_of_the_highest_filled_state_percent": {"Mo 4d": 35, "W 5d": 27, "Se 4p": 18, "S 3p": 13, "the rest": 7}, "shares_of_the_lowest_empty_state_percent": {"Mo 4d": 82, "S 3p": 11, "the rest": 7}}, "structure": {"cell": {"a": 3.236, "c": 25.564}, "sites": [["W", "1a", 0, 0, 0], ["Mo", "1a", 0, 0, 0.4912], ["Mo", "1b", "1/3", "2/3", 0.25], ["Mo", "1b", "1/3", "2/3", 0.7409], ["Se", "1a", 0, 0, 0.6751], ["Se", "1a", 0, 0, 0.8067], ["Se", "1b", "1/3", "2/3", 0.0661], ["Se", "1b", "1/3", "2/3", 0.9339], ["S", "1a", 0, 0, 0.1899], ["S", "1a", 0, 0, 0.31], ["S", "1b", "1/3", "2/3", 0.4311], ["S", "1b", "1/3", "2/3", 0.5513]], "relaxed_in": "r²SCAN+rVV10", "starting_structure": "a calculated one from the Alexandria database"}, "ground_state": {"method": "r²SCAN+rVV10", "program": "our DFT code", "energy_above_hull_meV_per_atom": 29, "magnetic_order": "none"}, "notes_on_the_results": {"notes": ["Part of W 5d lies far down, among the s bands, which pull its lower mark down to −8.1 eV, so that isn't given as a value.", "Part of Mo 4d lies far down, among the s bands, which pull its lower mark down to −8.5 eV, so that isn't given as a value.", "The remaining notes are on the crystal's structure and ground state.", "The crystal's relaxation moved far from the starting structure.", "Another structure of this formula, one from the Materials Project in space group P3m1 too but with its atoms arranged differently, lies 15 meV per atom below the crystal.", "At its size, the gap in r²SCAN+rVV10 is typically 20 to 40% too narrow, by our tests, and can be under half the real one."]}, "run_times": {"this_property": ["Our DFT code, r²SCAN+rVV10 single point with density of states (12 atoms, 300 k-points, 1,200-point k-mesh for the density of states): 40 s on 16 vCPUs (AMD EPYC)."]}}